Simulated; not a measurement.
{"formula": "CoZn", "space_group": "P4/nmm", "property": "relaxed structure and formation energy", "method": {"name": "r²SCAN", "program": "dft", "known_error": "On magnetic metals in our tests, it missed measured formation enthalpies by 0.08 eV per atom and volumes by 2% on average. Its competing phases and elements may have used any of our builds. Put on one zero, their energies agreed within 0.13 meV per atom in nine of ten, but about one magnetic run in fifty ended in another state."}, "notes": ["A learned potential took the relaxation's first steps, and DFT finished it. No distortion of lower symmetry was looked for, except any that an order of spins or orbitals brings, so the crystal may be unstable against one.", "The hull is built from a list of measured and predicted phases of these elements, in the same method. Most of those were relaxed by a learned potential and then loosely by DFT, which in a few left the potential's cell as it was.", "In our tests the cohesive energies of 22 transition metals missed by 0.4 eV per atom on average, and a compound carries its elements' errors in proportion.", "The states at the Fermi level are averaged over about 0.1 eV.", "The formation energy is relative to ferromagnetic fcc Co (lower in r²SCAN than its usual form) and hcp Zn.", "r²SCAN puts the magnetic metals Cr, Fe and Co too low in energy beside many of their compounds, so one that has been made can seem unstable, most of all where that element is among its competing phases. In our tests, the formation energies of CoSb, Co₂P, Zr₂Co, HfCo₂, FeGe, FeSi and Cr₃Si lay about 0.1 to 0.2 eV per atom above measured ones, but those of Pt's alloys with Cr or Fe (CrPt₃, FePt, FePt₃ and Fe₃Pt) lay about as far below.", "r²SCAN can give a metal moments that are too large, or that the real one lacks, and can choose the wrong order."], "values": {"formation_energy_eV_per_atom": 0.002, "energy_above_hull_meV_per_atom": 59, "cohesive_energy_eV_per_atom": 3.1, "band_gap_eV": 0.0, "states_at_fermi_level_per_eV_per_atom": 0.6, "unenhanced_sommerfeld_coefficient_mJ_per_K2_per_mol_of_atoms": 1.42, "density_g_per_cm3": 8.44, "volume_Å3_per_atom": 12.22, "magnetic_order": "ferromagnetic", "kind_of_order_is_decided_in_this_method": true, "net_moment_μB_per_formula_unit": 1.76, "dimensions_of_bonding": 3, "is_polar": false, "nearest_neighbours_Å": {"Co–Co": 2.35, "Co–Zn": 2.54}, "neighbours": {"Co": "8 Co (4 at 2.35 and 4 at 2.77 Å) and 4 Zn at 2.54 Å", "Zn": "4 Co at 2.54 Å and 8 Zn (4 at 2.67 and 4 at 2.77 Å)"}, "lowest_mixture_of_other_formulas": [{"formula": "Co2Zn3", "space_group": "P4_132", "share_of_atoms": 0.833, "formation_energy_eV_per_atom": -0.069, "structure_is_from": "our own calculations"}, {"formula": "Co", "share_of_atoms": 0.167}], "energy_above_that_mixture_meV_per_atom": 59}, "structure": {"origin_choice": 2, "cell": {"a": 2.771, "c": 6.366}, "sites": [["Co", "2c", 0.25, 0.25, 0.1026], ["Zn", "2c", 0.25, 0.25, 0.6429]], "relaxed_in": "r²SCAN", "before_relaxation": {"source": "a calculated one from the Alexandria database", "space_group": "P4/nmm", "origin_choice": 2, "cell": {"a": 2.67, "c": 7.005}, "sites": [["Co", "2c", 0.25, 0.25, 0.1054], ["Zn", "2c", 0.25, 0.25, 0.6463]]}}, "notes_on_the_results": {"notes": ["Another structure of this formula, one built by analogy with a form of NiZn, in space group P4/mmm, lies 3 meV per atom above the crystal, which counts as a tie, and has nearly the same volume."]}, "run_times": {"relaxation_and_ground_state": ["The learned potential PET-OMat, first guess at the structure, which DFT may not use (4 atoms): 7 s on 4 vCPUs (AMD EPYC).", "r²SCAN single point, 17 runs: from 6 s (4 atoms, 196 k-points, spin-polarised) to 16 s (8 atoms, 512 k-points, spin-polarised, light settings) on 4 vCPUs (AMD EPYC), summing to 2.9 min.", "r²SCAN single point, 7 runs (spin-polarised): from 5 s (8 atoms, 432 k-points, light settings) to 16 s (8 atoms, 2,166 k-points) on 16 vCPUs (AMD EPYC), summing to 78 s.", "r²SCAN relaxation, 2 runs (4 atoms, spin-polarised): 24 s (726 k-points, 12 steps) and 36 s (768 k-points, 21 steps) on 4 vCPUs (AMD EPYC).", "r²SCAN relaxation, 8 runs (spin-polarised): from 12 s (8 atoms, 392 k-points, 8 steps) to 44 s (16 atoms, 210 k-points, 8 steps) on 16 vCPUs (AMD EPYC), summing to 3.2 min.", "r²SCAN single point with band energies (4 atoms, 4,332 k-points, bands at 378 k-points, spin-polarised): 11 s on 16 vCPUs (AMD EPYC).", "Together these used 91 vCPU-minutes."]}}